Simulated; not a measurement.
{"formula": "SrTcO3", "space_group": "Imma", "property": "magnetic ordering temperature, exchange couplings and magnons", "method": {"name": "r²SCAN linear response, with a classical Monte Carlo", "program": "The DFT code and UppASD 6.0.2", "known_error": "On insulators it came within a fifth of the measured ordering temperature for 10 of 16 in our first test, but within a quarter for only 3 of 11 in a second, where it gave 0.5 to 5 times the measured one."}, "notes": ["The spins are turned slightly, with all the electrons free to relax, and the energy is mapped on E = −Σ J e·e over pairs of unit vectors, so a positive J favours parallel spins.", "The magnons are from linear spin-wave theory without anisotropy.", "The response is on a k-mesh of 180 points, with 112 empty bands and a smearing of 0.05 eV.", "Moments on 4d and 5d elements, here Tc, often shrink when they're turned far, which this model leaves out. Of the insulators on which we first tested this response against measurement, only one had such spins.", "The Curie–Weiss temperature is much rougher than an ordering temperature, and can have the wrong sign where couplings compete.", "A coupling's neighbours are the number of such pairs that an atom of its first site has, on average.", "With the same couplings, quantum spins S would have mean-field and Curie–Weiss temperatures (S + 1)/S times as large as these classical ones.", "The remaining notes are on the crystal's structure and ground state.", "r²SCAN can choose the wrong magnetic order, or give one to a crystal that really has none."], "caution": "The crystal's structure or ground state is in some doubt; see the notes after the results.", "structure": {"cell": {"a": 5.577, "b": 7.88, "c": 5.632}, "sites": [["Sr", "4e", 0, 0.25, 0.497], ["Tc", "4a", 0, 0, 0], ["O", "4e", 0, 0.25, 0.9459], ["O", "8g", 0.25, 0.0284, 0.25]], "relaxed_in": "r²SCAN", "starting_structure": "a calculated one from the Materials Project"}, "values": {"neel_temperature_K": 814, "mean_field_temperature_K": 1080, "curie_weiss_temperature_K": -968, "model_keeps_the_order": true, "magnon_bandwidth_meV": 225, "fastest_magnon_speed_km_per_s": 81, "mean_spins_with_what_they_induce_μB": {"Tc": 2.56}, "chief_couplings": [{"pair": "Tc–Tc", "distance_Å": 3.94, "neighbours": 2, "spins": "opposed", "J_meV": -42.4}, {"pair": "Tc–Tc", "distance_Å": 3.96, "neighbours": 4, "spins": "opposed", "J_meV": -44.3}, {"pair": "Tc–Tc", "distance_Å": 5.59, "neighbours": 2, "spins": "parallel", "J_meV": 1.7}, {"pair": "Tc–Tc", "distance_Å": 5.59, "neighbours": 8, "spins": "parallel", "J_meV": 0.6}, {"pair": "Tc–Tc", "distance_Å": 5.63, "neighbours": 2, "spins": "parallel", "J_meV": 2.0}]}, "measured": ["Measured on SrTcO3 (Pm-3m): Néel temperature 1023 K.", "Measured on SrTcO3 (perovskite): Néel temperature 1023 K."], "ground_state": {"method": "r²SCAN", "program": "dft", "energy_above_hull_meV_per_atom": 0, "magnetic_order": "antiferromagnetic"}, "notes_on_the_results": {"notes": ["In this calculation it is an insulator.", "All of one atom's couplings add up to: Tc +280 meV. In such a sum each counts as positive where it favours this order. The model fades them out between 7 and 14 Å, and each sum is of the faded ones, though the chief couplings are given whole. In the model, parallel spins lie 265 meV per spin above this order, with the structure held.", "In the model this order is stable against every small turn, so no spiral, canting or other order lies lower.", "The remaining notes are on the crystal's structure and ground state.", "Without a U, the gap in r²SCAN of a compound with moments on an open d shell can be several times too narrow."]}, "run_times": {"this_property": ["r²SCAN single point (10 atoms, 5×5×5 k-mesh, spin-polarised, light settings): 15 s on 4 vCPUs (AMD EPYC).", "r²SCAN single point with exchange couplings (10 atoms, 180 k-points, spin-polarised): 2.0 min on 16 vCPUs (AMD EPYC).", "UppASD, classical Heisenberg Monte Carlo temperature scan with the model's ground state and spin waves (2 spins and 178 couplings per cell, supercells of some thousands of spins): 21 s on 16 vCPUs (AMD EPYC).", "Together these used 38 vCPU-minutes."]}}